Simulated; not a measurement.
{"formula": "YPd4Au", "space_group": "F-43m", "property": "optical response and colour of a metal", "method": {"name": "r²SCAN", "program": "dft", "known_error": "In our tests on 21 metals, its reflectance near 633 nm missed the measured one by 4 percentage points in the median, but by 19 to 28 in copper, TiN and AuAl₂, and in an earlier test by 38 in VN."}, "notes": ["The spectrum is that of independent particles, without local fields or spin–orbit coupling. The free electrons' damping isn't calculated, but taken as 0.1 eV. The transitions between bands are smeared by 0.1 eV, and their lifetimes, which would smooth peaks and dips, are left out.", "A reflectance is a flat surface's at normal incidence, and the colour is that of its mirror reflection in daylight. They and ε are means over polarisations. The film is free-standing and has that mean ε, and the sunlight is AM1.5G. The sphere is far smaller than the wavelength, and a value for a range is a mean over photon energy. The dip is the lowest clear local minimum from 390 to 750 nm, and its place is only rough.", "The lowest plasmon is taken as the first energy at which ε₁ rises through zero with an ε₂ under 2, or under 5 if that zero is sharp. The strongest peak of energy loss can lie far higher. Over 8 eV ε₁ often grazes zero, so the plasmon can be many eV wide, and another zero could have counted. Its energy hasn't been tested against measurement."], "values": {"unscreened_plasma_energy_of_free_electrons_eV": 4.7, "lowest_plasmon_eV": 9.3, "interband_onset_eV": null, "reflectance_percent": {"450 nm": 62, "550 nm": 57, "633 nm": 59, "650 nm": 59}, "permittivity_at_633_nm": {"ε1": -4.2, "ε2": 23}, "dip_in_reflectance": {"wavelength_nm": 500, "reflectance_percent": 56}, "interband_ε2": {"0.5 eV": 65, "0.75 eV": 33, "1 eV": 30, "1.25 eV": 39, "1.5 eV": 26, "2 eV": 22, "3 eV": 10, "5 eV": 9.3}, "plasmonic_quality_−ε1/ε2_at_633_nm": 0.18, "colour_CIELAB": {"L*": 80, "a*": 3, "b*": -3, "C*": 4}, "sunlight_absorbed_by_an_opaque_piece_percent": 38, "daylight_through_a_10_nm_film_percent": 22, "absorption_of_a_small_sphere_in_water_um2_per_um3": {"400 to 700 nm": 15, "700 to 1350 nm": 4.8}, "mean_interband_ε2_from_800_to_2500_nm": 36}, "structure": {"cell": {"a": 7.468}, "sites": [["Y", "4a", 0, 0, 0], ["Pd", "16e", 0.6246, 0.6246, 0.6246], ["Au", "4c", 0.25, 0.25, 0.25]], "relaxed_in": "r²SCAN", "starting_structure": "a calculated one from the Alexandria database"}, "ground_state": {"method": "r²SCAN", "program": "dft", "energy_above_hull_meV_per_atom": 24, "magnetic_order": "none"}, "notes_on_the_results": {"notes": ["The mean ε₁ first rises through zero at 0.95 eV, but with an ε₂ of 29 that is too damped to count as a plasmon. The lowest zero that is sharp, or has little loss, is the plasmon at 9.30 eV.", "Up to 8 eV, the mean ε₂ of the transitions between bands has local peaks of 67 at 0.4 eV, 40 at 1.2 eV and 9.3 at 5.0 eV. It is already over 1 at 0.3 eV, the lowest energy that is looked at, so no onset is given. A clear window, in which it stays under 1 just above the plasmon, is looked for only where the plasmon lies under 5 eV.", "Between 0.5 and 5 eV, a small sphere of it in water absorbs with its most prominent peak at 3.84 eV, where its cross-section for each volume is 62 μm² per μm³ and ε is −2.1 + 6.4i. The sphere's plasmon needs ε₁ near −3.5 and a small ε₂."]}, "run_times": {"this_property": ["r²SCAN single point with independent-particle optics (6 atoms, 8×8×8 k-mesh, 109 bands, k·p interpolation between the k-points): 37 s on 4 vCPUs (AMD EPYC)."]}}